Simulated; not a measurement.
{"formula": "Ir2CoSi", "space_group": "Cmcm", "property": "magnetic moments under pressure", "method": {"name": "r²SCAN, from cells of slightly less and more volume with the shape and atoms relaxed, at 0 K", "program": "dft", "known_error": "In our tests of r²SCAN on three strongly magnetic metals, the net moment's fall with pressure was within 12% of the measured one in two of them, but three times too small in YFe₂, and in 29 crystals whose d ln m/d ln V was 1 or more, another meta-GGA found no magnetic order in half, and typically differed by a factor of two in the rest."}, "notes": ["The values leave out spin–orbit coupling.", "The remaining notes are on the crystal's structure and ground state.", "r²SCAN puts the magnetic metals Cr, Fe and Co too low in energy beside many of their compounds, so one that has been made can seem unstable, most of all where that element is among its competing phases.", "r²SCAN can give a metal moments that are too large, or that the real one lacks, and can choose the wrong order."], "caution": "The crystal's structure or ground state is in some doubt; see the notes after the results.", "structure": {"cell": {"a": 2.791, "b": 10.389, "c": 7.167}, "sites": [["Ir", "8f", 0, 0.1289, 0.0412], ["Co", "4c", 0, 0.4688, 0.25], ["Si", "4c", 0, 0.7599, 0.25]], "relaxed_in": "r²SCAN", "starting_structure": "a calculated one from the Alexandria database"}, "values": {"log_moment_slope_with_log_volume": 1.02, "hydrostatic_bulk_modulus_GPa": 246}, "ground_state": {"method": "r²SCAN", "program": "dft", "energy_above_hull_meV_per_atom": 106, "magnetic_order": "ferromagnetic", "kind_of_order_is_decided_in_this_method": false}, "notes_on_the_results": {"notes": ["With 2% less and more volume (steps of 0.02 in ln V), and the shape and atoms relaxed, in the same magnetic order, the pressure changes by +5.22 and −4.64 GPa, which is a bulk modulus of 246 GPa. Each 1% of volume changes a by 0.44%, b by 0.38% and c by 0.17%.", "The integral of the spin density's size, which is 0.68 μB per atom, changes by −2.26% when squeezed and by +1.84% when stretched, so d ln m/d ln V is 1.02. The net moment changes by −0.048 and +0.037 μB per formula unit.", "The remaining notes are on the crystal's structure and ground state.", "The magnetic order is undecided, since the lowest states are too close to rank with confidence."]}, "run_times": {"this_property": ["r²SCAN relaxation in a fixed cell, 6 runs (8 atoms, 864 k-points, spin-polarised): from 11 s (2 steps) to 65 s (4 steps) on 16 vCPUs, summing to 3.1 min."]}}